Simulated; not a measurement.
{"title": "C (adatom) + Si (top layer) → C (top layer) + Si (adatom), on Si(001)-2×1, strained by +1.5% in its plane, with its path", "sort": "an adatom's exchange into the top layer", "process": "epitaxy on Si from the vapour, or its doping, pretreatment or contamination", "equation": "C (adatom) + Si (top layer) → C (top layer) + Si (adatom)", "surface": "Si(001)-2×1, strained by +1.5% in its plane: rows of dimers, eight to a cell. It is clean. Before the step it holds one adatom, in the lowest place that was found outside the top layer. The displaced atom ends wherever the lowest path that was found leaves it, which needn't be its own lowest place.", "series": [{"series": "an adatom's exchange into the top layer, as the strain changes (dopant: C; crystal: Si; face: (001)-2×1; cover: none)", "what_changes": "the strain", "here": "strained by +1.5% in its plane"}, {"series": "an adatom's exchange into the top layer, as the dopant changes (crystal: Si; face: (001)-2×1; cover: none; strain: strained by +1.5% in its plane)", "what_changes": "the dopant", "here": "C"}], "method": {"slab": "The slab has 7 atomic layers, and was built, before its strain, at the bulk's r²SCAN+rVV10 lattice constants. Its lowest two layers are held, as is the underside's ending of H. The top's reconstruction and cover were chosen, and weren't tested against others. For this record DFT relaxed all but the 64 held atoms of the slab's 145 (Si₁₁₂CH₃₂), in a periodic cell of 15.61 by 15.61 Å at 90° (2.44 nm²) that is 22.5 Å high.", "dft": "Plane-wave PAW DFT in our DFT code, with a cutoff of 510 eV (around which the plane waves fade out), the single k-point (0.25, 0.25), Gaussian smearing of 0.02 eV and a dipole correction. Structures were converged on r²SCAN+rVV10's own forces, to 0.03 eV/Å unless a doubt says otherwise, by our optimiser, in which a learned potential only chooses the next point. Each energy is then a single point with a search for lower electronic states, magnetic ones included. The values in HSE06-D3(BJ), rev-vdW-DF2 and RPBE are such single points on r²SCAN+rVV10's structures, and not those methods' own minima or saddles. RPBE has no dispersion term, so can put a state that dispersion binds, as it does a large adsorbed molecule, far too high.", "search": "Paths were searched with the potential PET-MAD (PET-MAD-S 1.6, learned from r²SCAN without spin), with D3(BJ) added. It relaxed 30 chains of images to 6 given ends, and found 30 paths, repeats included. 4 of the lowest paths were then tried in DFT. The record gives one that runs downhill from the gas if there is one, and otherwise the lowest, preferring those without side reactions. Each saddle has a negative curvature in DFT, and was followed down on both sides. A lower path, or another reaction altogether, may exist.", "zero_point_terms": "They are harmonic, from the vibrations of 6 atoms at and around the reacting bonds, with all the others held. Each is for r²SCAN+rVV10's own states, and needn't suit a method whose value is between others."}, "known_errors": ["This sort of step hasn't been checked against measurements. Where 17 of our saddles' energies from the gas were set against experiments, mostly for small molecules on silicon and metals, r²SCAN+rVV10 was off by 0.38 eV on average (70% of their mean size), and too low in 16. On the same structures the error was 0.30 eV (55%) in rev-vdW-DF2, 0.28 eV (51%) in RPBE.", "In 94 random steps of this kind, a second search with two to four times the tries found a path more than 0.1 eV lower, or one with no barrier, in 6, where barriers averaged 1.0 eV. Six slower ones hadn't ended, and neither search can find a mechanism that wasn't among its routes.", "On our structures, mostly of non-metals, VASP's single points repeated 133 of r²SCAN+rVV10's barriers to 0.008 eV on average (1% of their mean size), and 159 reaction energies to 0.012 eV (1%). A finer k-mesh moved such values by under 0.01 eV on average (under 1%), and by 0.17 eV at most.", "Energies are electronic ones, extrapolated to no smearing, with no zero-point, thermal or entropy terms and no spin–orbit coupling. They hold for this slab and coverage, and the slab's size wasn't varied for this case."], "doubts": ["Some of these results are doubtful; see the notes after them."], "reacting_bonds": {"site_and_mechanism": "the C adatom takes a top Si atom's place, and pushes it out onto the surface"}, "outcome": "Two saddles were found on the path.", "values": [{"quantity": "barrier", "definition": "The energy of saddle 1 less that of the path's start. It's the path's largest rise from a minimum to a later saddle. In RPBE, another of the path's saddles or minima gives a larger value, which is the one given.", "eV": {"r²SCAN+rVV10": 1.01, "HSE06-D3(BJ)": 0.91, "rev-vdW-DF2": 0.82, "RPBE": 0.8}, "agreement": "The slab's 3 methods with dispersion span 0.19 eV, or 19% of r²SCAN+rVV10's value.", "zero_point_term_to_add_eV": {"r²SCAN+rVV10": -0.03}}, {"quantity": "reverse barrier", "definition": "The energy of saddle 1 less that of the path's end. It's the largest such rise on the way back from the path's end.", "eV": {"r²SCAN+rVV10": 1.4, "HSE06-D3(BJ)": 1.43, "rev-vdW-DF2": 1.31, "RPBE": 1.22}, "agreement": "The slab's 3 methods with dispersion span 0.12 eV, or 9% of r²SCAN+rVV10's value.", "zero_point_term_to_add_eV": {"r²SCAN+rVV10": -0.02}}, {"quantity": "reaction energy", "definition": "The energy of the path's end less that of the surface before the step. It's negative where the step releases energy. The product is the minimum in which this path ends, and may not be the lowest.", "eV": {"HSE06-D3(BJ)": -0.54, "rev-vdW-DF2": -0.49, "RPBE": -0.41}, "zero_point_term_to_add_eV": {"r²SCAN+rVV10": -0.01}}, {"quantity": "reaction energy to the lowest product found", "definition": "The same equation's energy, to the lowest product found, which DFT relaxed from a like state that this or another case had reached on the same face. This case's series take this value. In it Si11 is bonded to Si16, Si4 and Si32; C145 is bonded to Si12, Si27 and Si23.", "eV": {"HSE06-D3(BJ)": -0.74, "rev-vdW-DF2": -0.56, "RPBE": -0.57}}], "rate_constants": {"about": "log₁₀ of rates in s⁻¹ over one saddle at one site, by harmonic transition-state theory. Each takes its method's energies, and r²SCAN+rVV10's quantum vibrations of the atoms that the zero-point terms cover, with those under 50 cm⁻¹ raised to that. The spread is that of the methods with dispersion. It isn't the whole error, since tunnelling, other paths, anharmonic motion and the other atoms' entropy are left out. None is given where a barrier is too low for the theory, or from a molecule that the method binds by under 3kT. They haven't been checked against measurements, and aren't rates of growth or etching.", "tables": [{"of": "From the path's start over saddle 1. In RPBE another saddle or minimum gives a larger rise, so there the step is probably slower.", "rates": [{"celsius": 400, "log10_per_second": {"r²SCAN+rVV10": 5.6, "HSE06-D3(BJ)": 6.3, "rev-vdW-DF2": 7.0, "RPBE": 7.5}, "spread_in_decades": 1.4}, {"celsius": 600, "log10_per_second": {"r²SCAN+rVV10": 7.3, "HSE06-D3(BJ)": 7.9, "rev-vdW-DF2": 8.4, "RPBE": 8.8}, "spread_in_decades": 1.1}, {"celsius": 800, "log10_per_second": {"r²SCAN+rVV10": 8.4, "HSE06-D3(BJ)": 8.9, "rev-vdW-DF2": 9.3, "RPBE": 9.6}, "spread_in_decades": 0.9}, {"celsius": 1000, "log10_per_second": {"r²SCAN+rVV10": 9.2, "HSE06-D3(BJ)": 9.5, "rev-vdW-DF2": 9.9, "RPBE": 10.1}, "spread_in_decades": 0.7}]}, {"of": "Backwards from the path's end over saddle 1.", "rates": [{"celsius": 400, "log10_per_second": {"r²SCAN+rVV10": 2.5, "HSE06-D3(BJ)": 2.3, "rev-vdW-DF2": 3.2, "RPBE": 3.9}, "spread_in_decades": 0.9}, {"celsius": 600, "log10_per_second": {"r²SCAN+rVV10": 4.9, "HSE06-D3(BJ)": 4.7, "rev-vdW-DF2": 5.4, "RPBE": 6.0}, "spread_in_decades": 0.7}, {"celsius": 800, "log10_per_second": {"r²SCAN+rVV10": 6.4, "HSE06-D3(BJ)": 6.3, "rev-vdW-DF2": 6.8, "RPBE": 7.3}, "spread_in_decades": 0.5}, {"celsius": 1000, "log10_per_second": {"r²SCAN+rVV10": 7.4, "HSE06-D3(BJ)": 7.3, "rev-vdW-DF2": 7.8, "RPBE": 8.2}, "spread_in_decades": 0.5}]}]}, "notes": ["HSE06-D3(BJ)'s values are less sure, since the program warned of the surface before the step, the path's start, saddle 1, intermediate 1 and the path's end (dispersion reference change)."], "states": {"about": "All of these are r²SCAN+rVV10's, unless a key names another method. An atom's number is its place in the cell, and a bonded neighbour is any atom within about 1.3 times the sum of the covalent radii, which at a saddle can be a mere contact. Energies count from the surface before the step, with any arriving gas far away. An imaginary wavenumber is from DFT's curvature along a direction that the optimiser's model gave, so its size is a lower limit. Bader's charges are left out where their basins were doubtful, and on a slab with covalent bonds between like atoms, where their signs can mislead. Löwdin's are on another scale, and are too positive by the electrons that their orbitals miss, as their mean shows. Atoms' moments are Hirshfeld's. A slab's gap and edges are those of the whole thin slab at its k-points, surface states and underside included, so they aren't the material's own. Those points omit Γ, so they can overstate even the slab's gap, and serve only to compare states. The dipole is the whole cell's, and is positive where its positive end is on top.", "in_order": [{"state": "the surface before the step", "is": "a minimum", "energy_eV": 0.0, "bonded_neighbours_Å": {"C145": "Si11 1.80, Si15 1.81, Si27 1.86", "Si11": "C145 1.80, Si12 2.41, Si27 2.48, Si23 2.51"}, "loewdin_charges_e": {"C145": -0.82, "Si11": 0.47, "mean of all atoms": 0.04}, "moments_muB": {"cell": 0.0, "Si7": -0.15, "Si8": 0.11}, "gap_eV": {"r²SCAN+rVV10": 0.29, "HSE06-D3(BJ)": 0.64}, "band_edges_from_the_vacuum_eV": {"r²SCAN+rVV10": {"highest_filled": -5.12, "lowest_empty": -4.82}, "HSE06-D3(BJ)": {"highest_filled": -5.27, "lowest_empty": -4.63}}, "dipole_e_Å": -0.29}, {"state": "the path's start", "is": "a minimum", "energy_eV": -0.03, "bonded_neighbours_Å": {"C145": "Si11 1.80, Si15 1.81, Si27 1.86", "Si11": "C145 1.80, Si12 2.40, Si27 2.49, Si23 2.49"}, "loewdin_charges_e": {"C145": -0.82, "Si11": 0.47, "mean of all atoms": 0.04}, "moments_muB": {"cell": 0.0, "Si7": -0.36, "Si8": 0.2, "Si3": 0.13, "Si4": -0.11}, "gap_eV": {"r²SCAN+rVV10": 0.27, "HSE06-D3(BJ)": 0.52}, "dipole_e_Å": -0.26}, {"state": "saddle 1", "is": "a saddle", "energy_eV": 0.97, "imaginary_wavenumber_per_cm": 126, "bonded_neighbours_Å": {"C145": "Si11 1.76, Si27 1.81", "Si11": "C145 1.76, Si12 2.35, Si23 2.45"}, "loewdin_charges_e": {"C145": -0.62, "Si11": 0.52, "mean of all atoms": 0.04}, "gap_eV": {"r²SCAN+rVV10": 0.45, "HSE06-D3(BJ)": 0.81}, "dipole_e_Å": -0.4, "other_bonds_since_the_reactants": "Si15–C145 parted"}, {"state": "intermediate 1", "is": "a minimum", "bonded_neighbours_Å": {"C145": "Si27 1.91, Si23 1.93, Si11 1.94, Si12 1.99", "Si11": "C145 1.94, Si12 2.39"}, "loewdin_charges_e": {"C145": -0.85, "Si11": 0.32, "mean of all atoms": 0.04}, "moments_muB": {"cell": 0.0, "Si15": -0.37, "Si16": 0.33}, "gap_eV": {"r²SCAN+rVV10": 0.29, "HSE06-D3(BJ)": 0.64}, "dipole_e_Å": -0.25, "other_bonds_since_the_reactants": "Si12–C145 and Si23–C145 formed, and Si11–Si27 and Si15–C145 parted"}, {"state": "saddle 2", "is": "a saddle", "energy_eV": -0.38, "imaginary_wavenumber_per_cm": 30, "bonded_neighbours_Å": {"C145": "Si11 1.90, Si23 1.94, Si27 1.95, Si12 1.99", "Si11": "C145 1.90, Si12 2.35"}, "loewdin_charges_e": {"C145": -0.85, "Si11": 0.4, "mean of all atoms": 0.04}, "gap_eV": {"r²SCAN+rVV10": 0.36, "HSE06-D3(BJ)": 0.72}, "dipole_e_Å": -0.29, "other_bonds_since_the_reactants": "Si12–C145 and Si23–C145 formed, and Si11–Si23, Si11–Si27 and Si15–C145 parted"}, {"state": "the path's end", "is": "a minimum", "bonded_neighbours_Å": {"C145": "Si23 1.91, Si27 1.93, Si11 1.94, Si12 1.99", "Si11": "C145 1.94, Si12 2.39"}, "loewdin_charges_e": {"C145": -0.85, "Si11": 0.32, "mean of all atoms": 0.04}, "moments_muB": {"cell": 0.0, "Si7": -0.37, "Si8": 0.34}, "gap_eV": {"r²SCAN+rVV10": 0.29, "HSE06-D3(BJ)": 0.64}, "dipole_e_Å": -0.25, "other_bonds_since_the_reactants": "Si12–C145 and Si23–C145 formed, and Si11–Si23 and Si15–C145 parted"}]}, "structures": {"about": "Positions in Å of the reacting groups and the atoms that hold them, with the vacuum along +z. The slab is periodic in its plane, so two bonded atoms may be printed a cell apart. The minima and saddles are r²SCAN+rVV10's.", "the path's start": "Si11 8.90 8.12 14.94; Si12 11.26 7.82 15.25; Si15 8.70 11.41 14.97; Si23 7.92 6.12 13.82; Si27 7.84 9.75 13.39; C145 8.12 9.71 15.23", "saddle 1": "Si11 9.06 7.69 14.92; Si12 11.38 7.70 15.28; Si15 8.48 11.61 15.15; Si23 8.01 5.80 13.75; Si27 7.82 9.90 13.57; C145 7.80 8.91 15.08", "saddle 2": "Si11 8.78 7.80 16.22; Si12 10.55 7.80 14.67; Si15 8.48 11.51 14.98; Si23 8.02 6.09 13.62; Si27 8.02 9.52 13.62; C145 8.59 7.80 14.33", "the path's end": "Si11 8.71 8.56 16.13; Si12 10.52 7.91 14.72; Si15 8.54 11.40 15.02; Si23 7.99 6.18 13.65; Si27 8.03 9.53 13.52; C145 8.57 7.87 14.32"}, "notes_on_the_results": {"doubts": ["In at least one state a bare dimer is flat, with opposed spins, where the clean face's are buckled. ", "The program warned of the lowest product in HSE06-D3(BJ) (dispersion reference change)."]}, "run_times": ["relaxations with the learned potential PET-MAD and D3(BJ), 5 runs (145 atoms): 66 to 324 s each on 8 vCPUs (AMD EPYC).", "r²SCAN+rVV10 relaxation in our DFT code, with the learned potential PET-MAD choosing the steps, 6 runs (145 atoms): 58 to 832 s each on 16 vCPUs (AMD EPYC).", "r²SCAN+rVV10 single point in our DFT code, with a search for lower electronic states, 11 runs (145 atoms): 152 to 800 s each on 16 vCPUs (AMD EPYC).", "search for the step's paths with the learned potential PET-MAD and D3(BJ) (145 atoms): 4,764 s on 16 vCPUs (Intel Xeon).", "r²SCAN+rVV10 search for saddles and their ends in our DFT code, with the learned potential PET-MAD choosing the steps (145 atoms): 14,323 s on 16 vCPUs (Intel Xeon).", "rev-vdW-DF2 single point in our DFT code, with a search for lower electronic states, 2 runs (145 atoms): 210 to 314 s each on 16 vCPUs (AMD EPYC).", "RPBE single point in our DFT code, with a search for lower electronic states, 2 runs (145 atoms): 190 to 244 s each on 16 vCPUs (AMD EPYC).", "HSE06-D3(BJ) single point in our DFT code, with a search for lower electronic states (145 atoms): 25 s on one H100.", "HSE06-D3(BJ) single point in our DFT code, with a search for lower electronic states (145 atoms): 33 s on one H200.", "rev-vdW-DF2 single points on 5 structures in our DFT code, with a search for lower electronic states (145 atoms): 899 s on 16 vCPUs (AMD EPYC).", "RPBE single points on 5 structures in our DFT code, with a search for lower electronic states (145 atoms): 976 s on 16 vCPUs (AMD EPYC).", "HSE06-D3(BJ) single points on 5 structures in our DFT code, with a search for lower electronic states (145 atoms): 111 s on one H200.", "r²SCAN+rVV10 force constants by finite differences in our DFT code, 6 runs (145 atoms): 487 to 3,098 s each on 16 vCPUs (AMD EPYC)."]}